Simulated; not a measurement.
{"series": "Clean interfaces of orthorhombic Hf₀.₅Zr₀.₅O₂, by the electrode", "what_changes": "the electrode", "about": "These values are gathered from the members' own records, and the series may have further members that aren't given here. A pair of members is compared in the methods that have both. The methods disagree on it if two put it in opposite orders, each by more than any stated margin, and it's otherwise too close to tell if one is within that margin. Signs are counted likewise. A percentage is null where the mean size is within the margin. Agreement between methods doesn't show that they're right.", "quantities": [{"quantity": "the barrier for electrons, in eV", "methods_and_checks": ["Plane-wave PAW DFT, with waves that fade out about a cutoff of 510 eV and end at 561, a shifted 2×2×1 k-mesh and 0.2 eV of Gaussian smearing, extrapolated to none. The meta-GGA r²SCAN relaxed all the atoms. The screened hybrid HSE06, the meta-GGA LAK and the GGA PBEsol are single points on its structures. Each functional's last run had a search for lower electronic states, and a free spin unless a note says otherwise. A hybrid gives the oxide the widest gap of these, and is the least suited to the metal. The oxide's band edges are its bulk's in the same functional, lined up by the potential at its inner atoms. Against 10 measured barriers for electrons, in stacks with stoichiometric interfaces, HSE06 was 1.34 eV off on average (42% of their size), mostly too low. That failed our check, as it did no better between like cases than predicting no change. Against 8 measured barriers for electrons, in stacks with oxidised interfaces, HSE06 was 0.80 eV off on average (25% of their size), mostly too low. That failed our check, as it did no better between like cases than predicting no change. A defect's shift of the barrier had the measured sign in 9 of 9 cases in HSE06, as a median over sites, though 7 of those medians were under 0.1 eV. No formation energy or size of a shift was checked."], "members": [{"member": "TiN(111) with 5.6 more O per nm², interface 1", "note": "In LAK, r²SCAN and PBEsol the oxide's inner atoms hold a little charge at the Fermi level, in the tails of the electrode's states or in states of their own. With a free spin HSE06 makes a false magnet of this electrode (0.19 μB on its average atom), so its values here have no spin. The clean oxide has filled states of its own in its gap, 1.1 eV under the Fermi level in r²SCAN. The oxide's first layer at interface 1 is polarised the other way, which makes a head-to-head wall about 5 Å in, with an extra O atom. The Zr atoms at the head-to-head wall can trap electrons, which then count in the charge state of a defect beside them.", "HSE06": 0.32, "LAK": 0.12, "r²SCAN": 0.15, "PBEsol": 0.09}, {"member": "TiN(111) with 5.6 more O per nm², interface 2", "note": "In LAK, r²SCAN and PBEsol the oxide's inner atoms hold a little charge at the Fermi level, in the tails of the electrode's states or in states of their own. With a free spin HSE06 makes a false magnet of this electrode (0.19 μB on its average atom), so its values here have no spin. The clean oxide has filled states of its own in its gap, 1.1 eV under the Fermi level in r²SCAN. The oxide's first layer at interface 1 is polarised the other way, which makes a head-to-head wall about 5 Å in, with an extra O atom. The Zr atoms at the head-to-head wall can trap electrons, which then count in the charge state of a defect beside them.", "HSE06": 0.96, "LAK": 0.74, "r²SCAN": 0.75, "PBEsol": 0.64}, {"member": "TiN(111), interface 1", "note": "In HSE06, LAK, r²SCAN and PBEsol the oxide's inner atoms hold a little charge at the Fermi level, in the tails of the electrode's states or in states of their own. With a free spin HSE06 makes a false magnet of this electrode (0.10 μB on its average atom), so its values here have no spin.", "HSE06": 0.73, "LAK": 0.5, "r²SCAN": 0.49, "PBEsol": 0.39}, {"member": "TiN(111), interface 2", "note": "In HSE06, LAK, r²SCAN and PBEsol the oxide's inner atoms hold a little charge at the Fermi level, in the tails of the electrode's states or in states of their own. With a free spin HSE06 makes a false magnet of this electrode (0.10 μB on its average atom), so its values here have no spin.", "HSE06": 0.77, "LAK": 0.54, "r²SCAN": 0.55, "PBEsol": 0.43}, {"member": "W(001) with 6.0 more O per nm², interface 1", "HSE06": 1.6, "LAK": 1.27, "r²SCAN": 1.24, "PBEsol": 1.06}, {"member": "W(001) with 6.0 more O per nm², interface 2", "HSE06": 2.1, "LAK": 1.74, "r²SCAN": 1.69, "PBEsol": 1.4}, {"member": "W(001), interface 1", "note": "In PBEsol the oxide's inner atoms hold a little charge at the Fermi level, in the tails of the electrode's states or in states of their own. At interface 2 the electrode has drawn O outwards, so that the oxide's outer layers there are rebuilt and have O vacancies of their own.", "HSE06": 1.09, "LAK": 0.78, "r²SCAN": 0.76, "PBEsol": 0.59}, {"member": "W(001), interface 2", "note": "In PBEsol the oxide's inner atoms hold a little charge at the Fermi level, in the tails of the electrode's states or in states of their own. At interface 2 the electrode has drawn O outwards, so that the oxide's outer layers there are rebuilt and have O vacancies of their own.", "HSE06": 1.59, "LAK": 1.29, "r²SCAN": 1.24, "PBEsol": 1.04}], "agreement": {"margin": 0.05, "all methods": {"on_each_member's_sign": {"agree": 8, "disagree": 0}, "on_each_pair's_order": {"agree": 25, "disagree": 0, "too_close_to_tell": 3}}, "LAK against HSE06": {"on_each_member's_sign": {"agree": 8, "disagree": 0}, "on_each_pair's_order": {"agree": 25, "disagree": 0, "too_close_to_tell": 3}, "mean_difference": -0.273, "mean_absolute_difference_as_percent_of_the_mean_size": 23.8, "mean_absolute_difference_in_changes_between_members_as_percent_of_their_mean_size": 10.2}, "r²SCAN against HSE06": {"on_each_member's_sign": {"agree": 8, "disagree": 0}, "on_each_pair's_order": {"agree": 25, "disagree": 0, "too_close_to_tell": 3}, "mean_difference": -0.286, "mean_absolute_difference_as_percent_of_the_mean_size": 25.0, "mean_absolute_difference_in_changes_between_members_as_percent_of_their_mean_size": 15.0}, "PBEsol against HSE06": {"on_each_member's_sign": {"agree": 8, "disagree": 0}, "on_each_pair's_order": {"agree": 25, "disagree": 0, "too_close_to_tell": 3}, "mean_difference": -0.44, "mean_absolute_difference_as_percent_of_the_mean_size": 38.4, "mean_absolute_difference_in_changes_between_members_as_percent_of_their_mean_size": 26.8}}}, {"quantity": "the barrier for holes, in eV", "methods_and_checks": ["Plane-wave PAW DFT, with waves that fade out about a cutoff of 510 eV and end at 561, a shifted 2×2×1 k-mesh and 0.2 eV of Gaussian smearing, extrapolated to none. The meta-GGA r²SCAN relaxed all the atoms. The screened hybrid HSE06, the meta-GGA LAK and the GGA PBEsol are single points on its structures. Each functional's last run had a search for lower electronic states, and a free spin unless a note says otherwise. A hybrid gives the oxide the widest gap of these, and is the least suited to the metal. The oxide's band edges are its bulk's in the same functional, lined up by the potential at its inner atoms. Against 10 measured barriers for electrons, in stacks with stoichiometric interfaces, HSE06 was 1.34 eV off on average (42% of their size), mostly too low. That failed our check, as it did no better between like cases than predicting no change. Against 8 measured barriers for electrons, in stacks with oxidised interfaces, HSE06 was 0.80 eV off on average (25% of their size), mostly too low. That failed our check, as it did no better between like cases than predicting no change. A defect's shift of the barrier had the measured sign in 9 of 9 cases in HSE06, as a median over sites, though 7 of those medians were under 0.1 eV. No formation energy or size of a shift was checked."], "members": [{"member": "TiN(111) with 5.6 more O per nm², interface 1", "note": "In LAK, r²SCAN and PBEsol the oxide's inner atoms hold a little charge at the Fermi level, in the tails of the electrode's states or in states of their own. With a free spin HSE06 makes a false magnet of this electrode (0.19 μB on its average atom), so its values here have no spin. The clean oxide has filled states of its own in its gap, 1.1 eV under the Fermi level in r²SCAN. The oxide's first layer at interface 1 is polarised the other way, which makes a head-to-head wall about 5 Å in, with an extra O atom. The Zr atoms at the head-to-head wall can trap electrons, which then count in the charge state of a defect beside them.", "HSE06": 5.24, "LAK": 4.46, "r²SCAN": 4.3, "PBEsol": 3.78}, {"member": "TiN(111) with 5.6 more O per nm², interface 2", "note": "In LAK, r²SCAN and PBEsol the oxide's inner atoms hold a little charge at the Fermi level, in the tails of the electrode's states or in states of their own. With a free spin HSE06 makes a false magnet of this electrode (0.19 μB on its average atom), so its values here have no spin. The clean oxide has filled states of its own in its gap, 1.1 eV under the Fermi level in r²SCAN. The oxide's first layer at interface 1 is polarised the other way, which makes a head-to-head wall about 5 Å in, with an extra O atom. The Zr atoms at the head-to-head wall can trap electrons, which then count in the charge state of a defect beside them.", "HSE06": 4.61, "LAK": 3.83, "r²SCAN": 3.71, "PBEsol": 3.24}, {"member": "TiN(111), interface 1", "note": "In HSE06, LAK, r²SCAN and PBEsol the oxide's inner atoms hold a little charge at the Fermi level, in the tails of the electrode's states or in states of their own. With a free spin HSE06 makes a false magnet of this electrode (0.10 μB on its average atom), so its values here have no spin.", "HSE06": 4.83, "LAK": 4.08, "r²SCAN": 3.97, "PBEsol": 3.49}, {"member": "TiN(111), interface 2", "note": "In HSE06, LAK, r²SCAN and PBEsol the oxide's inner atoms hold a little charge at the Fermi level, in the tails of the electrode's states or in states of their own. With a free spin HSE06 makes a false magnet of this electrode (0.10 μB on its average atom), so its values here have no spin.", "HSE06": 4.8, "LAK": 4.04, "r²SCAN": 3.9, "PBEsol": 3.45}, {"member": "W(001) with 6.0 more O per nm², interface 1", "HSE06": 3.97, "LAK": 3.31, "r²SCAN": 3.21, "PBEsol": 2.81}, {"member": "W(001) with 6.0 more O per nm², interface 2", "HSE06": 3.46, "LAK": 2.84, "r²SCAN": 2.76, "PBEsol": 2.47}, {"member": "W(001), interface 1", "note": "In PBEsol the oxide's inner atoms hold a little charge at the Fermi level, in the tails of the electrode's states or in states of their own. At interface 2 the electrode has drawn O outwards, so that the oxide's outer layers there are rebuilt and have O vacancies of their own.", "HSE06": 4.48, "LAK": 3.8, "r²SCAN": 3.69, "PBEsol": 3.28}, {"member": "W(001), interface 2", "note": "In PBEsol the oxide's inner atoms hold a little charge at the Fermi level, in the tails of the electrode's states or in states of their own. At interface 2 the electrode has drawn O outwards, so that the oxide's outer layers there are rebuilt and have O vacancies of their own.", "HSE06": 3.98, "LAK": 3.28, "r²SCAN": 3.21, "PBEsol": 2.83}], "agreement": {"margin": 0.05, "all methods": {"on_each_member's_sign": {"agree": 8, "disagree": 0}, "on_each_pair's_order": {"agree": 25, "disagree": 0, "too_close_to_tell": 3}}, "LAK against HSE06": {"on_each_member's_sign": {"agree": 8, "disagree": 0}, "on_each_pair's_order": {"agree": 25, "disagree": 0, "too_close_to_tell": 3}, "mean_difference": -0.716, "mean_absolute_difference_as_percent_of_the_mean_size": 16.2, "mean_absolute_difference_in_changes_between_members_as_percent_of_their_mean_size": 10.4}, "r²SCAN against HSE06": {"on_each_member's_sign": {"agree": 8, "disagree": 0}, "on_each_pair's_order": {"agree": 25, "disagree": 0, "too_close_to_tell": 3}, "mean_difference": -0.828, "mean_absolute_difference_as_percent_of_the_mean_size": 18.7, "mean_absolute_difference_in_changes_between_members_as_percent_of_their_mean_size": 14.7}, "PBEsol against HSE06": {"on_each_member's_sign": {"agree": 8, "disagree": 0}, "on_each_pair's_order": {"agree": 25, "disagree": 0, "too_close_to_tell": 3}, "mean_difference": -1.25, "mean_absolute_difference_as_percent_of_the_mean_size": 28.3, "mean_absolute_difference_in_changes_between_members_as_percent_of_their_mean_size": 26.4}}}]}